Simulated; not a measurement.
{"formula": "ZnSbF6", "space_group": "R-3", "property": "electric field gradients and quadrupole couplings", "method": {"name": "r²SCAN", "program": "dft", "known_error": "In our tests on 74 crystals, 83 quadrupole couplings of various elements lay typically 10% from the measured ones, and within 25% four times in five, though small ones can be far off."}, "notes": ["The gradients are for atoms at rest. Vzz is the tensor's principal value of largest size. A coupling is the size of eQVzz/h, for the isotope's tabulated quadrupole moment Q (Stone, IAEA, INDC(NDS)-0833, 2021).", "Spin–orbit coupling is left out, which can move the gradients at and beside Sb. In our tests it moved some heavy elements' by next to nothing, and Bi's in Bi₂Se₃ by over half."], "caution": "Some of these results are doubtful; see the notes after them.", "values": {"sites": {"Zn": {"Vzz_1e21_V_per_m2": -0.47, "asymmetry": 0.0, "isotope": "67Zn", "quadrupole_coupling_size_MHz": 1.38, "highest_NQR_line_MHz": 0.415}, "Sb": {"Vzz_1e21_V_per_m2": -0.86, "asymmetry": 0.0, "Vzz_axis": "along c", "isotope": "121Sb", "quadrupole_coupling_size_MHz": 11.3, "highest_NQR_line_MHz": 3.39}, "F": {"Vzz_1e21_V_per_m2": 15.0, "asymmetry": 0.15}}}, "structure": {"cell": {"a": 5.318, "c": 14.139}, "sites": [["Zn", "3a", 0, 0, 0], ["Sb", "3b", 0, 0, 0.5], ["F", "18f", -0.0017, 0.3857, 0.2503]], "relaxed_in": "r²SCAN", "starting_structure": "a calculated one from the Alexandria database"}, "ground_state": {"method": "r²SCAN", "program": "dft", "energy_above_hull_meV_per_atom": 126, "magnetic_order": "none"}, "notes_on_the_results": {"notes": ["By Löwdin's projections, Sb's p orbital along the axis of Vzz holds 0.46 electrons, and the two across it 0.45 each on average. These counts move charge from anions to cations, so they compare only between sites with like neighbours, and to about 0.03 electron. In our tests an imbalance of under 0.2 electron followed the gradient poorly.", "At Zn and F, a coarser mesh of k-points may change the gradient by up to a quarter, or by 0.04 × 10²¹ V/m² where it is small.", "The remaining notes are on the crystal's structure and ground state.", "By the formula's charges, its Sb has a partly filled s shell, so in the real crystal those ions may split into two valences and open a gap. In our tests BaBiO₃, SrBiO₃ and BiO₂ were metals with one Bi site, but had gaps in lower forms with two."]}, "run_times": {"this_property": ["r²SCAN single point with electric field gradients, 2 runs (8 atoms): 12 s (12×12×12 k-mesh) and 22 s (3,584 k-points) on 16 vCPUs (Intel Xeon).", "r²SCAN single point (8 atoms, 800 k-points): 23 s on 4 vCPUs (Intel Xeon).", "Together these used 11 vCPU-minutes."]}}